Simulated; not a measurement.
{"formula": "MgMnPd2", "space_group": "P4/mmm", "property": "magnetocrystalline anisotropy and orbital moments", "method": {"name": "r²SCAN with spin–orbit coupling, in the projected form, by second variation, summed by tetrahedra", "program": "dft", "known_error": "On 20 ferromagnetic metals in our tests, given their measured structures and orders, it had the measured easy direction for 16 and the anisotropy constant within a factor of two for 10, but another order can reverse its sign. r²SCAN has no unique form for spins that can tilt. On 60 random magnets with small cells, in the DFT code but with smearing, older PAW data and coarser k-meshes, the spin–orbit part in its multicollinear form, which we trust less, differed from the projected form's by a median of 21%, and had the other sign for 6. In the projected form, second variation came within 10% of self-consistent runs for 56 of the 58 of those that had both."}, "notes": ["The anisotropy is for 0 K, and includes the dipolar energy. We haven't tested the orbital moments against measurements.", "The remaining notes are on the crystal's structure and ground state.", "r²SCAN can give a metal moments that are too large, or that the real one lacks, and can choose the wrong order."], "structure": {"cell": {"a": 4.228, "c": 3.426}, "sites": [["Mg", "1a", 0, 0, 0], ["Mn", "1c", 0.5, 0.5, 0], ["Pd", "2e", 0, 0.5, 0.5]], "relaxed_in": "r²SCAN", "starting_structure": "a calculated one from the Open Quantum Materials Database"}, "values": {"anisotropy_constant_MJ_per_m3": -0.52, "anisotropy_energy_meV_per_magnetic_atom": -0.2, "easy_plane_at_right_angles_to": "c", "direction_is_clear_of_the_k_point_error": true, "field_that_turns_it_out_of_the_plane_T": 1.5, "spin_magnetisation_T": 0.89, "orbital_moments_μB": {"spins along c": {"Mn": 0.011, "Pd": 0.017}, "spins along a": {"Mn": 0.008, "Pd": 0.016}}}, "ground_state": {"method": "r²SCAN", "program": "dft", "energy_above_hull_meV_per_atom": 34, "magnetic_order": "ferromagnetic"}, "notes_on_the_results": {"notes": ["Spin–orbit coupling is added to the collinear state by second variation. In r²SCAN the spin moments within atomic spheres are Mg −0.03, Mn 4.22, Pd 0.20 μB.", "The spins lie in the plane at right angles to c. Along c they cost 0.197 meV per magnetic atom more, so K = −0.52 MJ/m³, to within about 0.04 from the k-points and how they are summed.", "In meV per magnetic atom, the energy along a less that along c is made of −0.237 from spin–orbit coupling in second variation with smearing, −0.003 from removing the smearing and +0.043 from the dipolar fields between the atoms (without a sample's shape). Half the change in each element's spin–orbit energy is Mg −0.002, Mn −0.035, Pd −0.198. That splits what two elements cause together equally between them, and would add up to the first part if second order were exact.", "Orbital moments are means over a site's atoms, projected on orthogonalised (Löwdin) atomic orbitals, in second variation, and positive where parallel to the atom's spin.", "As a magnet it has no easy axis, and so no magnetic hardness.", "The dipolar part is summed over the spin density of the run without spin–orbit coupling. It leaves out each atom's field on itself, taking an atom to be all the points that lie nearest to it. With touching spheres as the atoms, it would be +0.042 meV per magnetic atom, in place of +0.043.", "In its projected form, r²SCAN sees the spin density only along the direction that is being tested, so a tilt of the spins away from that direction has no exchange field.", "The finest k-mesh has 5,488 points. The directions' energies are summed on it by tetrahedra, which have no smearing but converge more slowly with the k-mesh. The density, the spin and orbital moments and the elements' shares have a Gaussian smearing of 0.1 eV. The PAW data and the cutoff, of 528 eV, are the defaults of the DFT code."]}, "run_times": {"this_property": ["r²SCAN single point (4 atoms, 686 k-points, spin-polarised): 19 s on 4 vCPUs (Intel Xeon).", "NumPy and SciPy, dipolar sum over the spin density: 2 s on 4 vCPUs (Intel Xeon).", "r²SCAN single point with force-theorem magnetic anisotropy, continued from the converged state (4 atoms, 686 k-points, 5,488-point k-mesh for the non-self-consistent bands, spin-polarised): 2.2 min on 4 vCPUs (Intel Xeon).", "Together these used 10 vCPU-minutes."]}}